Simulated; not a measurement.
{"film": "organosilicate glass (SiCOH) with one methyl group to each Si", "gas": "H₂S", "bond": "Si–O", "reaction": "Si–O + H₂S → Si–SH + H–O", "method": "Plane-wave PAW DFT in VASP 6.6.1, at Γ, in fixed periodic cells with one molecule and no spin. The learned potential PET-MAD, with D3(BJ), proposed paths from each bond's roomiest sides, chose the bonds that DFT repeats, and chose the optimiser's steps. r²SCAN+rVV10 converged every minimum and saddle on its own forces at 400 eV, and relaxed down both sides of each saddle. Vibrations, and the energies that an outcome or a doubt quotes, are also at those settings. The other energies are single points at those structures, at 600 eV and with harder PAW datasets for most non-metals, in r²SCAN+rVV10, r²SCAN, rev-vdW-DF2 and PBE0-D3(BJ), of which the last three may prefer other structures. The top and the products were also tried as a triplet and with opposed spins, in r²SCAN+rVV10.", "cells": "The film is modelled by 5 periodic cells, with no surface, which were chosen from 12 for a low energy and a wide gap. Each was built from chosen groups, with no dangling bond, by Wooten, Winer and Weaire's bond switching on our own rough springs, at a chosen 1.3 g/cm³, so its chemistry is assumed, and a deposited film has more defects. The learned potential PET-MAD-S 1.6 then relaxed each, with or without a brief anneal, and kept whichever of 70 or more local disturbances lowered it, and r²SCAN+rVV10 relaxed it to zero stress. This record uses 3 of them, with their atoms relaxed again in VASP.", "atoms_in_a_cell": {"Si": 22, "C": 22, "O": 33, "H": 66}, "check_against_measurements": "These reactions missed our check against the literature, which is thin, and covers only H₂O and H₂ at Si–O, Ge–O, Si–Si and Si–N. With zero-point energies, r²SCAN+rVV10's lowest energies of reaction were 0.5 to 1.6 eV under four measured enthalpies, in silica, a sodium silicate and amorphous silicon, with one sign right. That mean error of 1.1 eV, or 530% of their size, misses both our first mark of 35% and the looser 0.3 eV that replaced it. Looking afterwards, we found each measured value between our lowest and typical ones, so these quickly made cells' most strained bonds are probably weaker than those that such measurements see. Only two of three measured orders were right, as H₂ came out harder to free from silicon than from its nitride. Two barriers met their mark of 25% on average, which says little: H₂'s release from silicon was 36% too high, and SiO₂'s typical barrier for H₂O matched a value that a model only extrapolates from the growth of cracks.", "known_errors": "In 14 such reactions of small molecules, all four functionals put the top too low against CCSD(T), by 0.16 to 0.23 eV on average (12 to 18%). So their agreement doesn't bound the error, and a rate may be 10³ to 10⁴ times too high at 25 °C, though tunnelling would raise the true one. Their energies of reaction were 0.03 to 0.05 eV off (4 to 8%). At 26 bonds in films, none of them a sulphide or selenide, our second DFT code agreed in r²SCAN+rVV10 to about 0.01 eV (1 to 2%). So did a 2×2×2 mesh, but for In₂O₃ and silicon's Si–Si, where it was 0.05 to 0.08 eV higher (3 to 13%). The search can miss the molecule's lowest pose near a bond, which leaves a barrier too low. The rest is by the learned potential. In a cell twice as wide, tops moved by 0.05 eV on average (3%) and products by 0.08 eV (13%), mostly down. The choice of random bonds leaves a typical value unsure by about 0.2 eV (11% of a top, and 27% of an energy of reaction), and a lowest value depends on these cells' few most strained bonds. In eight cases of silicon's compounds with no metal, a search with twice the effort moved no lowest or median top or energy of reaction by over 0.07 eV (7% of their mean size).", "definitions": "The molecule H–Y splits across one of the film's bonds M–X, to give M–Y and X–H. Here M is Si, X is O, and Y is the molecule's S. Energies over the free gas include the strain of making room in a cell of fixed volume, which a surface would spare, and which can outweigh the bonds' own energies in a dense film or for a large molecule. The molecule reacts alone, inside the film. A second molecule, a surface, a charge or a radical can lower the barrier greatly. Other reactions, as where H goes to an atom that isn't bonded to M, weren't searched, and may be easier or end lower. These products too may lie lower once they have moved further apart. The top is the path's highest saddle, and the barrier counts from the lowest minimum found before it, which is usually the intact molecule near the bond or bound to M. Its way through the film to that minimum isn't included, and may be the slower step. The potential also proposed other forms of the molecule and of the products near the path's two ends, and the ways between those and the path weren't followed. The energy of reaction is that of the products' lowest form found. Where the film relaxed lower once the gas was taken away, energies count from that. Rates are for one bond, by harmonic transition-state theory, with no tunnelling or back reaction. Only the molecule, M, X and X's own H vibrate, none more softly than 60 cm⁻¹. A prefactor goes with the barrier as given, and so holds the zero-point term. The rate at 1 bar is the rate once there times the chance that a molecule is there, in equilibrium with an ideal gas, and free energies have each gas at 1 bar. The film needn't last at these temperatures.", "search": "The cells have 198 such bonds. The potential searched 24 at random, and 24 more whose tops or products were their cell's lowest in a quicker look at the rest. At the random ones it found a saddle at 24. Those counts aren't DFT's.", "summary_eV": {"the lowest top over the free gas": {"r²SCAN+rVV10": 1.32, "r²SCAN": 1.6, "rev-vdW-DF2": 1.22, "PBE0-D3(BJ)": 1.27}, "the barrier at the bond with the lowest top": {"r²SCAN+rVV10": 1.75, "r²SCAN": 1.78, "rev-vdW-DF2": 1.66, "PBE0-D3(BJ)": 1.74}, "the lowest energy of reaction": {"r²SCAN+rVV10": 0.05, "r²SCAN": 0.3, "rev-vdW-DF2": 0.03, "PBE0-D3(BJ)": -0.02}, "a typical top over the free gas": {"r²SCAN+rVV10": 1.73, "r²SCAN": 2.05, "rev-vdW-DF2": 1.69, "PBE0-D3(BJ)": 1.71, "note": "It's over 3 bonds. A doubt at one of them: The path's stretches weren't all joined by saddles' own descents, so it may have a further hump."}, "a typical barrier": {"r²SCAN+rVV10": 2.02, "r²SCAN": 2.06, "rev-vdW-DF2": 1.96, "PBE0-D3(BJ)": 2.01, "note": "It's over 3 bonds. A doubt at one of them: The path's stretches weren't all joined by saddles' own descents, so it may have a further hump."}, "a typical energy of reaction": {"r²SCAN+rVV10": 0.85, "r²SCAN": 1.17, "rev-vdW-DF2": 0.85, "PBE0-D3(BJ)": 0.81, "note": "It's over 3 bonds."}}, "methods_agree_on": {"the sign of the lowest energy of reaction": false, "the sign of a typical energy of reaction": true, "the order of the bonds' tops": true, "the order of their energies of reaction": true}, "bonds": [{"cell": 1, "atoms_M_and_X": [7, 54], "chosen_for": "being typical", "outcome": "The path has one saddle. With the rest of the film held, the reacting atoms have no unstable vibration at the top, so their softest stands in for it, and any rate is rougher.", "over_the_free_gas_and_the_bare_film_eV": {"before the top": {"r²SCAN+rVV10": -0.43, "r²SCAN": -0.15, "rev-vdW-DF2": -0.39, "PBE0-D3(BJ)": -0.45}, "top": {"r²SCAN+rVV10": 1.68, "r²SCAN": 1.99, "rev-vdW-DF2": 1.66, "PBE0-D3(BJ)": 1.66}, "products": {"r²SCAN+rVV10": 0.8, "r²SCAN": 1.12, "rev-vdW-DF2": 0.81, "PBE0-D3(BJ)": 0.77}}, "barrier_eV": {"r²SCAN+rVV10": 2.12, "r²SCAN": 2.14, "rev-vdW-DF2": 2.05, "PBE0-D3(BJ)": 2.11}, "r²SCAN+rVV10": {"zero-point_energies_to_add_eV": {"before the top": 0.06, "top": 0.11, "products": 0.13}, "bare_film": {"M's_neighbours_Å": "O 1.62, O 1.62, O 1.62, C 1.84", "X's_neighbours_Å": "Si 1.62, Si 1.62", "angles_at_X_from_M_degrees": [148], "distances_Å": {"M–X": 1.62}, "Bader_charges": {"M": 3.16, "X": -1.64}, "gap_at_Γ_eV": {"r²SCAN+rVV10": 5.91, "PBE0-D3(BJ)": 7.65}}, "before the top": {"distances_Å": {"M–X": 1.62, "M–Y": 4.17, "Y–H": 1.35, "X–H": 2.18}, "Bader_charges": {"M": 3.16, "X": -1.64, "Y": 0.0, "H": 0.02}, "Y's_neighbours_Å": "H 1.34, H 1.35", "gap_at_Γ_eV": {"r²SCAN+rVV10": 5.05, "PBE0-D3(BJ)": 6.7}}, "top": {"distances_Å": {"M–X": 1.9, "M–Y": 2.43, "Y–H": 2.45, "X–H": 0.99}, "Bader_charges": {"M": 3.0, "X": -1.53, "Y": -0.6, "H": 0.68}, "gap_at_Γ_eV": {"r²SCAN+rVV10": 4.28, "PBE0-D3(BJ)": 5.88}}, "products": {"distances_Å": {"M–X": 3.1, "M–Y": 2.14, "Y–H": 3.82, "X–H": 0.97}, "Bader_charges": {"M": 3.02, "X": -1.49, "Y": -0.7, "H": 0.67}, "Y's_neighbours_Å": "H 1.34, Si 2.14", "gap_at_Γ_eV": {"r²SCAN+rVV10": 5.12, "PBE0-D3(BJ)": 6.76}}, "atoms_about_M_at_the_top_Å": "Si(M) 0.00 0.00 0.00; O 0.04 -0.91 1.36; O 1.22 -0.61 -1.00; C -1.37 -0.48 -1.18; O(X) 1.32 1.31 0.42; H(H) 1.05 1.81 1.23; S(Y) -1.38 1.76 0.95; H -1.21 -1.51 -1.50; H -1.30 0.15 -2.08; H -2.37 -0.34 -0.77; H -0.92 2.81 0.26; H -2.52 -0.62 1.66; Si 2.22 2.24 -0.68; C 1.46 2.18 -2.35; O 1.68 0.02 3.21; H -1.50 0.61 3.53; O 3.73 1.72 -0.61; O 2.06 3.74 -0.09; O 1.64 3.38 2.45; Si 1.83 4.54 1.31; H -4.01 3.11 0.47", "rates": {"25 °C": {"log10_prefactor_per_s": 11.0, "log10_rate_once_there_per_s": -24.7, "log10_rate_at_1_bar_per_s": -25.7, "its_range_over_the_methods": [-30.8, -25.3], "free_energy_of_reaction_eV": 1.41}, "400 °C": {"log10_prefactor_per_s": 11.4, "log10_rate_once_there_per_s": -4.4, "log10_rate_at_1_bar_per_s": -8.7, "its_range_over_the_methods": [-11.0, -8.5], "free_energy_of_reaction_eV": 2.01}, "900 °C": {"log10_prefactor_per_s": 11.5, "log10_rate_once_there_per_s": 2.4, "log10_rate_at_1_bar_per_s": -2.7, "its_range_over_the_methods": [-4.0, -2.6], "free_energy_of_reaction_eV": 2.76}}}}, {"cell": 3, "atoms_M_and_X": [4, 51], "chosen_for": "being typical", "outcome": "The path has one saddle. The barrier counts from another minimum of the molecule's, which lies 0.99 eV under the path's start. With the rest of the film held, the reacting atoms have no unstable vibration at the top, so their softest stands in for it, and any rate is rougher. The products' lowest form is 0.05 eV under the path's own end.", "over_the_free_gas_and_the_bare_film_eV": {"before the top": {"r²SCAN+rVV10": -0.42, "r²SCAN": -0.17, "rev-vdW-DF2": -0.43, "PBE0-D3(BJ)": -0.45}, "top": {"r²SCAN+rVV10": 1.79, "r²SCAN": 2.11, "rev-vdW-DF2": 1.71, "PBE0-D3(BJ)": 1.77}, "products": {"r²SCAN+rVV10": 0.96, "r²SCAN": 1.28, "rev-vdW-DF2": 0.95, "PBE0-D3(BJ)": 0.92}}, "barrier_eV": {"r²SCAN+rVV10": 2.21, "r²SCAN": 2.29, "rev-vdW-DF2": 2.14, "PBE0-D3(BJ)": 2.22}, "r²SCAN+rVV10": {"zero-point_energies_to_add_eV": {"before the top": 0.04, "top": 0.12, "products": 0.12}, "bare_film": {"M's_neighbours_Å": "O 1.61, O 1.64, O 1.64, C 1.84", "X's_neighbours_Å": "Si 1.61, Si 1.64", "angles_at_X_from_M_degrees": [149], "distances_Å": {"M–X": 1.61}, "Bader_charges": {"M": 3.15, "X": -1.65}, "gap_at_Γ_eV": {"r²SCAN+rVV10": 5.89, "PBE0-D3(BJ)": 7.6}}, "before the top": {"distances_Å": {"M–X": 1.61, "M–Y": 4.69, "Y–H": 1.34, "X–H": 4.62}, "Bader_charges": {"M": 3.15, "X": -1.65, "Y": 0.06, "H": -0.02}, "Y's_neighbours_Å": "H 1.34, H 1.34", "gap_at_Γ_eV": {"r²SCAN+rVV10": 5.44, "PBE0-D3(BJ)": 7.13}}, "top": {"distances_Å": {"M–X": 2.06, "M–Y": 2.26, "Y–H": 2.34, "X–H": 0.97}, "Bader_charges": {"M": 2.99, "X": -1.5, "Y": -0.58, "H": 0.65}, "gap_at_Γ_eV": {"r²SCAN+rVV10": 4.92, "PBE0-D3(BJ)": 6.54}}, "products": {"distances_Å": {"M–X": 3.55, "M–Y": 2.14, "Y–H": 2.45, "X–H": 0.97}, "Bader_charges": {"M": 3.0, "X": -1.46, "Y": -0.68, "H": 0.61}, "Y's_neighbours_Å": "H 1.34, Si 2.14", "gap_at_Γ_eV": {"r²SCAN+rVV10": 5.52, "PBE0-D3(BJ)": 7.19}}, "atoms_about_M_at_the_top_Å": "Si(M) 0.00 0.00 0.00; O 0.98 1.01 -0.94; O -1.05 -0.43 -1.27; C -1.06 0.93 1.20; O(X) -0.48 -1.92 0.56; S(Y) 1.86 -0.51 1.17; H -0.75 1.98 1.17; H(H) 0.39 -2.29 0.82; H -2.11 0.88 0.92; H -0.94 0.58 2.22; H 1.27 -0.94 2.29; Si -1.22 0.43 -2.63; Si 1.59 0.64 -2.41; Si -1.77 -3.03 0.47; H -3.27 -1.24 1.26; C -3.14 -2.31 1.47; H 1.06 -2.94 2.93; C -2.20 -3.46 -1.26; H -0.52 -2.41 3.56; O -1.15 -4.35 1.21; C 0.17 -3.25 3.50; H 0.67 -4.93 -0.38", "rates": {"25 °C": {"log10_prefactor_per_s": 9.6, "log10_rate_once_there_per_s": -27.8, "log10_rate_at_1_bar_per_s": -28.0, "its_range_over_the_methods": [-33.2, -26.8], "free_energy_of_reaction_eV": 1.54}, "400 °C": {"log10_prefactor_per_s": 10.0, "log10_rate_once_there_per_s": -6.6, "log10_rate_at_1_bar_per_s": -9.7, "its_range_over_the_methods": [-12.2, -9.1], "free_energy_of_reaction_eV": 2.11}, "900 °C": {"log10_prefactor_per_s": 10.2, "log10_rate_once_there_per_s": 0.7, "log10_rate_at_1_bar_per_s": -3.4, "its_range_over_the_methods": [-4.8, -3.0], "free_energy_of_reaction_eV": 2.81}}}, "doubts": ["Some of these results are doubtful; see the notes after them."], "notes_on_the_results": {"doubts": ["The path's stretches weren't all joined by saddles' own descents, so it may have a further hump."]}}, {"cell": 3, "atoms_M_and_X": [18, 61], "chosen_for": "a low top", "outcome": "The path has one saddle. With the rest of the film held, the reacting atoms have no unstable vibration at the top, so their softest stands in for it, and any rate is rougher. The products' lowest form is 0.06 eV under the path's own end.", "over_the_free_gas_and_the_bare_film_eV": {"before the top": {"r²SCAN+rVV10": -0.41, "r²SCAN": -0.13, "rev-vdW-DF2": -0.37, "PBE0-D3(BJ)": -0.42}, "top": {"r²SCAN+rVV10": 1.36, "r²SCAN": 1.66, "rev-vdW-DF2": 1.26, "PBE0-D3(BJ)": 1.33}, "products": {"r²SCAN+rVV10": 0.62, "r²SCAN": 0.92, "rev-vdW-DF2": 0.6, "PBE0-D3(BJ)": 0.57}}, "barrier_eV": {"r²SCAN+rVV10": 1.77, "r²SCAN": 1.79, "rev-vdW-DF2": 1.63, "PBE0-D3(BJ)": 1.75}, "r²SCAN+rVV10": {"zero-point_energies_to_add_eV": {"before the top": 0.06, "top": 0.12, "products": 0.13}, "bare_film": {"M's_neighbours_Å": "O 1.62, O 1.63, O 1.63, C 1.84", "X's_neighbours_Å": "Si 1.63, Si 1.63", "angles_at_X_from_M_degrees": [132], "distances_Å": {"M–X": 1.63}, "Bader_charges": {"M": 3.16, "X": -1.64}, "gap_at_Γ_eV": {"r²SCAN+rVV10": 5.89, "PBE0-D3(BJ)": 7.6}}, "before the top": {"distances_Å": {"M–X": 1.64, "M–Y": 3.97, "Y–H": 1.35, "X–H": 2.12}, "Bader_charges": {"M": 3.16, "X": -1.64, "Y": -0.01, "H": 0.02}, "Y's_neighbours_Å": "H 1.35, H 1.35", "gap_at_Γ_eV": {"r²SCAN+rVV10": 5.05, "PBE0-D3(BJ)": 6.68}}, "top": {"distances_Å": {"M–X": 1.94, "M–Y": 2.37, "Y–H": 2.2, "X–H": 0.98}, "Bader_charges": {"M": 3.01, "X": -1.52, "Y": -0.58, "H": 0.66}, "gap_at_Γ_eV": {"r²SCAN+rVV10": 4.77, "PBE0-D3(BJ)": 6.4}}, "products": {"distances_Å": {"M–X": 3.52, "M–Y": 2.13, "Y–H": 3.14, "X–H": 0.97}, "Bader_charges": {"M": 3.01, "X": -1.48, "Y": -0.78, "H": 0.67}, "Y's_neighbours_Å": "H 1.36, Si 2.13", "gap_at_Γ_eV": {"r²SCAN+rVV10": 5.22, "PBE0-D3(BJ)": 6.86}}, "atoms_about_M_at_the_top_Å": "Si(M) 0.00 0.00 0.00; O -0.16 -0.27 -1.63; O -1.24 1.13 0.12; C -0.49 -1.54 0.91; O(X) 0.64 0.99 1.54; S(Y) 2.34 -0.26 -0.18; H(H) 1.56 0.66 1.66; H -1.19 -1.28 1.72; H -0.99 -2.25 0.24; H 0.36 -2.05 1.37; H 2.64 1.03 -0.39; Si 0.43 2.64 1.88; C 0.41 3.71 0.39; H 2.52 -2.80 1.20; O -0.92 2.74 2.76; H 0.75 -0.84 3.88; O 1.76 2.88 2.79; H 1.64 0.68 4.10; H 4.16 0.51 1.98", "rates": {"25 °C": {"log10_prefactor_per_s": 10.9, "log10_rate_once_there_per_s": -19.0, "log10_rate_at_1_bar_per_s": -20.4, "its_range_over_the_methods": [-25.5, -18.7], "free_energy_of_reaction_eV": 1.22}, "400 °C": {"log10_prefactor_per_s": 11.3, "log10_rate_once_there_per_s": -2.0, "log10_rate_at_1_bar_per_s": -6.4, "its_range_over_the_methods": [-8.7, -5.7], "free_energy_of_reaction_eV": 1.81}, "900 °C": {"log10_prefactor_per_s": 11.4, "log10_rate_once_there_per_s": 3.8, "log10_rate_at_1_bar_per_s": -1.5, "its_range_over_the_methods": [-2.8, -1.1], "free_energy_of_reaction_eV": 2.56}}}}, {"cell": 3, "atoms_M_and_X": [19, 58], "chosen_for": "being typical", "outcome": "The path has one saddle. The barrier counts from another minimum of the molecule's, which lies 0.26 eV under the path's start. With the rest of the film held, the reacting atoms have no unstable vibration at the top, so their softest stands in for it, and any rate is rougher.", "over_the_free_gas_and_the_bare_film_eV": {"before the top": {"r²SCAN+rVV10": -0.03, "r²SCAN": 0.28, "rev-vdW-DF2": 0.01, "PBE0-D3(BJ)": -0.02}, "top": {"r²SCAN+rVV10": 1.71, "r²SCAN": 2.03, "rev-vdW-DF2": 1.69, "PBE0-D3(BJ)": 1.7}, "products": {"r²SCAN+rVV10": 0.8, "r²SCAN": 1.1, "rev-vdW-DF2": 0.8, "PBE0-D3(BJ)": 0.75}}, "barrier_eV": {"r²SCAN+rVV10": 1.74, "r²SCAN": 1.75, "rev-vdW-DF2": 1.68, "PBE0-D3(BJ)": 1.71}, "r²SCAN+rVV10": {"zero-point_energies_to_add_eV": {"before the top": 0.08, "top": 0.1, "products": 0.13}, "bare_film": {"M's_neighbours_Å": "O 1.62, O 1.63, O 1.63, C 1.84", "X's_neighbours_Å": "Si 1.63, Si 1.63", "angles_at_X_from_M_degrees": [133], "distances_Å": {"M–X": 1.63}, "Bader_charges": {"M": 3.15, "X": -1.64}, "gap_at_Γ_eV": {"r²SCAN+rVV10": 5.89, "PBE0-D3(BJ)": 7.6}}, "before the top": {"distances_Å": {"M–X": 1.63, "M–Y": 4.03, "Y–H": 1.34, "X–H": 2.66}, "Bader_charges": {"M": 3.15, "X": -1.64, "Y": 0.04, "H": -0.03}, "Y's_neighbours_Å": "H 1.34, H 1.34", "gap_at_Γ_eV": {"r²SCAN+rVV10": 4.85, "PBE0-D3(BJ)": 6.49}}, "top": {"distances_Å": {"M–X": 1.97, "M–Y": 2.39, "Y–H": 2.0, "X–H": 1.01}, "Bader_charges": {"M": 3.01, "X": -1.53, "Y": -0.56, "H": 0.64}, "gap_at_Γ_eV": {"r²SCAN+rVV10": 4.67, "PBE0-D3(BJ)": 6.23}}, "products": {"distances_Å": {"M–X": 3.29, "M–Y": 2.14, "Y–H": 2.39, "X–H": 0.97}, "Bader_charges": {"M": 3.02, "X": -1.47, "Y": -0.69, "H": 0.64}, "Y's_neighbours_Å": "H 1.35, Si 2.14", "gap_at_Γ_eV": {"r²SCAN+rVV10": 5.39, "PBE0-D3(BJ)": 6.99}}, "atoms_about_M_at_the_top_Å": "Si(M) 0.00 0.00 0.00; O -0.20 1.57 -0.39; O 0.04 0.02 1.66; C 1.74 -0.65 -0.30; O(X) -1.88 -0.51 0.28; H(H) -2.06 -0.77 -0.68; S(Y) -0.65 -0.93 -2.10; H 2.07 -0.39 -1.31; H 1.76 -1.74 -0.23; H 2.46 -0.27 0.44; H -0.22 -2.16 -1.76; Si -3.01 -1.13 1.38; C -2.69 -0.68 3.12; O -2.96 -2.74 1.25; O -4.45 -0.65 0.82; H -2.13 -2.83 -3.30; H -0.28 -1.93 -4.68; O -4.48 -2.07 -1.40", "rates": {"25 °C": {"log10_prefactor_per_s": 11.6, "log10_rate_once_there_per_s": -17.9, "log10_rate_at_1_bar_per_s": -26.2, "its_range_over_the_methods": [-31.6, -25.9], "free_energy_of_reaction_eV": 1.4}, "400 °C": {"log10_prefactor_per_s": 11.7, "log10_rate_once_there_per_s": -1.4, "log10_rate_at_1_bar_per_s": -9.2, "its_range_over_the_methods": [-11.5, -9.0], "free_energy_of_reaction_eV": 1.99}, "900 °C": {"log10_prefactor_per_s": 11.7, "log10_rate_once_there_per_s": 4.2, "log10_rate_at_1_bar_per_s": -3.2, "its_range_over_the_methods": [-4.5, -3.1], "free_energy_of_reaction_eV": 2.72}}}}, {"cell": 3, "atoms_M_and_X": [22, 48], "chosen_for": "low products", "outcome": "The path has one saddle. With the rest of the film held, the reacting atoms have no unstable vibration at the top, so their softest stands in for it, and any rate is rougher.", "over_the_free_gas_and_the_bare_film_eV": {"before the top": {"r²SCAN+rVV10": -0.23, "r²SCAN": 0.06, "rev-vdW-DF2": -0.17, "PBE0-D3(BJ)": -0.24}, "top": {"r²SCAN+rVV10": 1.69, "r²SCAN": 2.0, "rev-vdW-DF2": 1.61, "PBE0-D3(BJ)": 1.68}, "products": {"r²SCAN+rVV10": 0.05, "r²SCAN": 0.3, "rev-vdW-DF2": 0.03, "PBE0-D3(BJ)": -0.02}}, "barrier_eV": {"r²SCAN+rVV10": 1.93, "r²SCAN": 1.94, "rev-vdW-DF2": 1.79, "PBE0-D3(BJ)": 1.92}, "r²SCAN+rVV10": {"zero-point_energies_to_add_eV": {"before the top": 0.07, "top": 0.09, "products": 0.13}, "bare_film": {"M's_neighbours_Å": "O 1.62, O 1.64, O 1.65, C 1.84", "X's_neighbours_Å": "Si 1.63, Si 1.65", "angles_at_X_from_M_degrees": [128], "distances_Å": {"M–X": 1.65}, "Bader_charges": {"M": 3.14, "X": -1.64}, "gap_at_Γ_eV": {"r²SCAN+rVV10": 5.89, "PBE0-D3(BJ)": 7.6}}, "before the top": {"distances_Å": {"M–X": 1.65, "M–Y": 4.46, "Y–H": 1.34, "X–H": 2.78}, "Bader_charges": {"M": 3.14, "X": -1.64, "Y": 0.06, "H": -0.03}, "Y's_neighbours_Å": "H 1.34, H 1.34", "gap_at_Γ_eV": {"r²SCAN+rVV10": 5.08, "PBE0-D3(BJ)": 6.72}}, "top": {"distances_Å": {"M–X": 2.12, "M–Y": 2.4, "Y–H": 1.95, "X–H": 1.01}, "Bader_charges": {"M": 2.96, "X": -1.5, "Y": -0.53, "H": 0.61}, "gap_at_Γ_eV": {"r²SCAN+rVV10": 4.63, "PBE0-D3(BJ)": 6.23}}, "products": {"distances_Å": {"M–X": 3.8, "M–Y": 2.15, "Y–H": 2.42, "X–H": 0.97}, "Bader_charges": {"M": 3.02, "X": -1.46, "Y": -0.71, "H": 0.63}, "Y's_neighbours_Å": "H 1.35, Si 2.15", "gap_at_Γ_eV": {"r²SCAN+rVV10": 5.53, "PBE0-D3(BJ)": 7.17}}, "atoms_about_M_at_the_top_Å": "Si(M) 0.00 0.00 0.00; O 1.02 -1.20 -0.45; O -1.22 -0.89 0.71; C 0.51 1.04 1.47; O(X) -1.49 0.31 -1.48; H(H) -0.92 1.01 -1.93; S(Y) 0.88 1.64 -1.50; H 1.57 1.29 1.39; H 0.32 0.50 2.40; H -0.05 1.98 1.50; H 1.28 0.74 -2.41; Si -3.14 0.57 -1.39; O -3.62 -0.25 -0.09; H -1.76 -2.25 -2.61; H -0.02 -0.94 -3.92; O -3.35 2.15 -1.22; H -1.21 2.74 -3.35; O -3.84 0.02 -2.73", "rates": {"25 °C": {"log10_prefactor_per_s": 11.5, "log10_rate_once_there_per_s": -21.0, "log10_rate_at_1_bar_per_s": -25.6, "its_range_over_the_methods": [-30.7, -24.2], "free_energy_of_reaction_eV": 0.65}, "400 °C": {"log10_prefactor_per_s": 11.6, "log10_rate_once_there_per_s": -2.8, "log10_rate_at_1_bar_per_s": -8.7, "its_range_over_the_methods": [-11.0, -8.1], "free_energy_of_reaction_eV": 1.24}, "900 °C": {"log10_prefactor_per_s": 11.7, "log10_rate_once_there_per_s": 3.4, "log10_rate_at_1_bar_per_s": -2.8, "its_range_over_the_methods": [-4.1, -2.5], "free_energy_of_reaction_eV": 1.97}}}}, {"cell": 3, "atoms_M_and_X": [22, 60], "chosen_for": "a low top", "outcome": "The path has one saddle. With the rest of the film held, the reacting atoms have no unstable vibration at the top, so their softest stands in for it, and any rate is rougher.", "over_the_free_gas_and_the_bare_film_eV": {"before the top": {"r²SCAN+rVV10": -0.43, "r²SCAN": -0.18, "rev-vdW-DF2": -0.44, "PBE0-D3(BJ)": -0.47}, "top": {"r²SCAN+rVV10": 1.32, "r²SCAN": 1.6, "rev-vdW-DF2": 1.22, "PBE0-D3(BJ)": 1.27}, "products": {"r²SCAN+rVV10": 0.51, "r²SCAN": 0.79, "rev-vdW-DF2": 0.5, "PBE0-D3(BJ)": 0.44}}, "barrier_eV": {"r²SCAN+rVV10": 1.75, "r²SCAN": 1.78, "rev-vdW-DF2": 1.66, "PBE0-D3(BJ)": 1.74}, "r²SCAN+rVV10": {"zero-point_energies_to_add_eV": {"before the top": 0.04, "top": 0.1, "products": 0.13}, "bare_film": {"M's_neighbours_Å": "O 1.62, O 1.64, O 1.65, C 1.84", "X's_neighbours_Å": "Si 1.64, Si 1.64", "angles_at_X_from_M_degrees": [127], "distances_Å": {"M–X": 1.64}, "Bader_charges": {"M": 3.14, "X": -1.64}, "gap_at_Γ_eV": {"r²SCAN+rVV10": 5.89, "PBE0-D3(BJ)": 7.6}}, "before the top": {"distances_Å": {"M–X": 1.65, "M–Y": 4.01, "Y–H": 1.35, "X–H": 2.13}, "Bader_charges": {"M": 3.14, "X": -1.64, "Y": 0.0, "H": 0.03}, "Y's_neighbours_Å": "H 1.34, H 1.35", "gap_at_Γ_eV": {"r²SCAN+rVV10": 5.39, "PBE0-D3(BJ)": 7.08}}, "top": {"distances_Å": {"M–X": 2.11, "M–Y": 2.35, "Y–H": 2.11, "X–H": 0.99}, "Bader_charges": {"M": 2.99, "X": -1.51, "Y": -0.6, "H": 0.64}, "gap_at_Γ_eV": {"r²SCAN+rVV10": 4.93, "PBE0-D3(BJ)": 6.59}}, "products": {"distances_Å": {"M–X": 3.34, "M–Y": 2.17, "Y–H": 2.16, "X–H": 0.98}, "Bader_charges": {"M": 3.02, "X": -1.48, "Y": -0.69, "H": 0.62}, "Y's_neighbours_Å": "H 1.35, Si 2.17", "gap_at_Γ_eV": {"r²SCAN+rVV10": 5.56, "PBE0-D3(BJ)": 7.22}}, "atoms_about_M_at_the_top_Å": "Si(M) 0.00 0.00 0.00; O 1.05 -0.74 -1.04; O -1.31 -0.03 -1.05; C 0.29 1.79 0.34; O(X) -1.51 -0.45 1.41; S(Y) 1.16 -0.81 1.87; H 0.50 2.31 -0.60; H(H) -0.93 -0.77 2.14; H -0.58 2.27 0.79; H 1.15 1.97 1.00; H 1.29 -2.09 1.50; Si -3.14 -0.12 1.63; O -3.63 0.30 0.14; H 3.79 -1.56 0.70; H -0.79 -1.98 3.92; C -3.29 1.26 2.83; O -3.87 -1.45 2.14", "rates": {"25 °C": {"log10_prefactor_per_s": 10.1, "log10_rate_once_there_per_s": -19.6, "log10_rate_at_1_bar_per_s": -19.9, "its_range_over_the_methods": [-24.2, -18.2], "free_energy_of_reaction_eV": 1.12}, "400 °C": {"log10_prefactor_per_s": 10.4, "log10_rate_once_there_per_s": -2.8, "log10_rate_at_1_bar_per_s": -6.1, "its_range_over_the_methods": [-8.1, -5.3], "free_energy_of_reaction_eV": 1.72}, "900 °C": {"log10_prefactor_per_s": 10.5, "log10_rate_once_there_per_s": 2.9, "log10_rate_at_1_bar_per_s": -1.3, "its_range_over_the_methods": [-2.5, -0.8], "free_energy_of_reaction_eV": 2.47}}}}], "run_times": ["r²SCAN+rVV10 relaxation of the film alone, in VASP, 3 runs (143 atoms): 249 to 513 s each on 16 vCPUs (Intel Xeon).", "a search for the reaction's paths with the learned potential PET-MAD and D3(BJ), 3 runs (146 atoms): 8,609 to 9,397 s each on 8 vCPUs (AMD EPYC).", "r²SCAN+rVV10 search for the saddle and its two sides, in VASP, with the learned potential PET-MAD choosing the steps, 6 runs (146 atoms): 1,865 to 5,815 s each on 16 vCPUs (AMD EPYC, Intel Xeon).", "r²SCAN+rVV10 relaxation of the products, in VASP, with the learned potential PET-MAD choosing the steps, 6 runs (146 atoms): 230 to 1,101 s each on 16 vCPUs (AMD EPYC).", "single points in r²SCAN+rVV10, then rev-vdW-DF2, then r²SCAN, then PBE0-D3(BJ), in VASP, 21 runs (3 to 146 atoms): 213 to 1,718 s each on 16 vCPUs (AMD EPYC, Intel Xeon).", "r²SCAN+rVV10 vibrations of the reacting atoms, by finite differences, in VASP, 24 runs (143 to 146 atoms): 480 to 3,537 s each on 16 vCPUs (AMD EPYC, Intel Xeon).", "r²SCAN+rVV10 single points with no spin, opposed spins and as a triplet, in VASP, 12 runs (146 atoms): 442 to 4,281 s each on 16 vCPUs (AMD EPYC, Intel Xeon).", "r²SCAN+rVV10 relaxation of the film once the gas is taken out, in VASP, with the learned potential PET-MAD choosing the steps, 6 runs (143 atoms): 242 to 887 s each on 16 vCPUs (AMD EPYC, Intel Xeon).", "r²SCAN+rVV10 relaxation and vibrations of the free gas, in VASP (3 atoms): 383 s on 16 vCPUs (AMD EPYC)."]}